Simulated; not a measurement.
{"formula": "InSb", "space_group": "F-43m", "property": "point defect", "of": {"defect": "Te on Sb's site"}, "method": {"name": "HSE06 supercell at one k-point, with the atoms relaxed from where r²SCAN+rVV10 left them after a search in PBEsol, and corrected for its size, with r²SCAN+rVV10's changes of energy in a larger supercell of 128 atoms", "program": "VASP 6.6.1, with our DFT code for the band gap and the permittivities, and pydefect 0.10.1 for the correction", "known_error": "Twenty donors' levels were 0.13 eV from measured ones on average, but the eight deeper than 0.1 eV were 0.3 off and the worst 1.2; those tests had no larger supercell and no relaxation in the hybrid."}, "notes": ["A shallow level's depth isn't the hybrid's own, since the model takes its mass and permittivity from the study in r²SCAN.", "The remaining notes are on the crystal's structure and ground state.", "With spin–orbit coupling a gap in r²SCAN+rVV10 is usually too narrow, so it needn't be nearer the real one than the gap without."], "caution": "Some of these results are doubtful; see the notes after them.", "values": {"host_band_gap_eV": 0.36, "stable_charges": [1, 0], "further_charges_may_be_stable": true, "transition_levels": [{"charges": "+1/0", "above_valence_band_eV": 0.36, "below_conduction_band_eV": 0.0, "kind": "shallow donor"}]}, "measured": ["Measured on InSb (F-43m): defect level below the conduction band 0.6 meV (for Te, shallow donor).", "Measured on InSb (F-43m): defect level below the conduction band 0.6 meV (for Te, donor, Sb site).", "Measured on InSb (F-43m): defect level below the conduction band 0.6 meV (for Te, donor).", "Measured on InSb (F-43m): defect level below the conduction band 0.6 meV, or 0.0006 eV (for Te, donor, Sb site).", "Measured on InSb (F-43m): defect level below the conduction band 1 meV (for Te, shallow donor, approximate)."], "structure": {"cell": {"a": 6.521}, "sites": [["In", "4a", 0, 0, 0], ["Sb", "4c", 0.25, 0.25, 0.25]], "relaxed_in": "r²SCAN+rVV10", "starting_structure": "a measured one from the Crystallography Open Database"}, "ground_state": {"method": "r²SCAN+rVV10", "program": "our DFT code", "energy_above_hull_meV_per_atom": 0, "magnetic_order": "none"}, "notes_on_the_results": {"notes": ["Charges from +1 to −1 were calculated, in a supercell of 54 atoms whose images lie 13.8 Å apart. There, at one mean-value k-point, away from Γ, VASP relaxed seven defect structures with PBEsol, and then, with r²SCAN+rVV10, the best at each charge that the defect held. A relaxation stops, often at its first step in the second functional, once it is predicted to gain under 4 meV more in the first or 8 meV in the second, and that gain is counted. One that runs out of steps may have up to 50 meV left. The size correction (after Kumagai and Oba) uses a static permittivity of 16.0, from our DFT code's perturbation theory with r²SCAN. That functional gives this crystal a direct gap of only 0.12 eV, so the permittivity is a rough one, from a coarse k-mesh that avoids the points of high symmetry.", "VASP then relaxed the perfect cell and three of the defect's structures in HSE06, on the same lattice but without dispersion forces. The perfect cell's atoms hardly moved. The valence-band top is the perfect cell's highest level, moved by r²SCAN's step from its k-point to the true top, and the gap of 0.4 eV is HSE06's by our DFT code. Spin–orbit coupling is left out, and may narrow that gap by up to a few tenths of an eV.", "With r²SCAN+rVV10, VASP also relaxed the states that are stable or nearly so in a larger supercell, of 128 atoms whose images lie 18.4 Å apart, and corrected them likewise. That changed their energies by −0.01 eV at +1. HSE06 wasn't run in that cell, and its energies at those charges are given the same changes.", "As the Fermi level rises through the gap, the defect's charge goes from +1 to 0. (+1/0) is shallow: no deeper state of its electron was found, and a hydrogen-like model with a calculated band mass of 0.045 free-electron masses binds it by under 0.01 eV. No negative state was found to be stable in the gap.", "Counting from the valence-band top, the study from r²SCAN+rVV10's energies, in the same gap, has (+1/0) shallow, under 0.01 eV from the conduction-band bottom by a hydrogen-like model.", "At a charge of +1, it has 4 In at 2.92 to 2.95 Å, where Sb had 4 In at 2.82 Å.", "The defect's own relaxation in HSE06 gained 0.00 eV at +1, 0.00 eV at 0 and 0.01 eV at −1.", "A DX centre isn't ruled out, since the search has missed that deep state of charge −1 in other such donors. With so narrow a gap in r²SCAN the bands are far from parabolic, so the band mass is rough, and so is a shallow level's depth. Only the nearest neighbours are listed, so longer bonds may be left out.", "The remaining notes are on the crystal's structure and ground state.", "In r²SCAN+rVV10, a gap as narrow as this crystal's is often half the real one, or less."]}, "run_times": {"this_property": ["Our DFT code, r²SCAN single point, 2 runs (2 atoms): 3 s (8×8×8 k-mesh) and 7 s (5×5×5 k-mesh) on 4 vCPUs (Intel Xeon).", "Our DFT code, r²SCAN single point with band energies, 4 runs (2 atoms, 7×7×7 k-mesh): from 4 s (bands at 4 k-points) to 12 s (bands at 2 k-points) on 4 vCPUs (Intel Xeon), summing to 30 s.", "Our DFT code, HSE06 single point (2 atoms, 6×6×6 k-mesh): 5 s on 16 vCPUs (Intel Xeon).", "Our DFT code, HSE06 single point with band energies, 3 runs (2 atoms, 6×6×6 k-mesh, bands at 2 k-points): 9 to 46 s each on 16 vCPUs (Intel Xeon), summing to 65 s.", "Our DFT code, r²SCAN DFPT permittivity and Born charges with their ground state (2 atoms, 5×5×5 k-mesh): 37 s on 4 vCPUs (Intel Xeon).", "Our DFT code, r²SCAN DFPT Γ-point phonons with their ground state (2 atoms, 5×5×5 k-mesh): 40 s on 4 vCPUs (Intel Xeon).", "pydefect, finite-size charge corrections, 10 runs: 2 to 3 s each on 4 vCPUs (AMD EPYC), summing to 22 s.", "Its runs, timed or not, include those on the perfect crystal, and the semilocal search for the defect's structures."]}}